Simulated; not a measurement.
{"formula": "KCeSeS", "space_group": "R3m", "property": "magnetic ordering temperature, exchange couplings and magnons", "method": {"name": "r²SCAN+rVV10 fit to collinear orders' energies, with a classical Monte Carlo", "program": "The DFT code and UppASD 6.0.2", "known_error": "Our tests had too few crystals with such spins to give its error."}, "notes": ["These values belong to the calculated collinear order, which may well not be the real one, and another order would have others.", "The couplings are from the energies of collinear orders, with the relaxed crystal held. 14 runs were made, in cells of up to 16 atoms. The k-meshes have 40 to 100 points.", "The Curie–Weiss temperature is much rougher than an ordering temperature, and can have the wrong sign where couplings compete.", "With the same couplings, quantum spins S would have mean-field and Curie–Weiss temperatures (S + 1)/S times as large as these classical ones.", "The remaining notes are on the crystal's structure and ground state.", "r²SCAN leaves the 4f electron of trivalent Ce at the Fermi level, which can make an insulator a metal. A partly filled 4f shell has several states in r²SCAN, and a calculation can end in one that is up to 0.1 eV per atom above the lowest.", "r²SCAN+rVV10 can choose the wrong magnetic order, or give one to a crystal that really has none."], "caution": "Some of these results are doubtful; see the notes after them.", "structure": {"cell": {"a": 4.253, "c": 22.896}, "sites": [["K", "3a", 0, 0, 0], ["Ce", "3a", 0, 0, 0.1649], ["Se", "3a", 0, 0, 0.572], ["S", "3a", 0, 0, 0.7657]], "relaxed_in": "r²SCAN+rVV10", "starting_structure": "a calculated one from the Alexandria database"}, "values": {"curie_temperature_K": null}, "ground_state": {"method": "r²SCAN+rVV10", "program": "dft", "energy_above_hull_meV_per_atom": 45, "magnetic_order": "ferromagnetic", "kind_of_order_is_decided_in_this_method": false}, "notes_on_the_results": {"notes": ["Because of the f moments of Ce, none of the figures below is given as a value.", "They are fitted to E = −Σ J e·e over pairs of unit vectors, so a positive J favours parallel spins. There are 4 couplings, out to 8.5 Å, which take in those of longer bonds. Of the couplings, 1 is too small to tell from none, and taken as none. The fit misses the energies by 0.00 meV per spin, where those energies span 0.16 meV per spin. The spins are Ce 1.0 μB, by the orders' net moments. Spin–orbit coupling is left out, and the functional describes the f moments of Ce badly, so what follows may be far from the truth. One of the orders lies 0.07 meV per spin below the calculated order.", "The chief couplings in meV, each with the first atom's number of such neighbours: Ce–Ce −0.02 (6 at 4.25 Å), +0.04 (6 at 7.37 Å), −0.02 (6 at 8.51 Å).", "All of one atom's couplings add up to: Ce +0.03 meV.", "Cooled in UppASD, the model ends in a spiral or canted state, 0.17 meV per spin below this order. That gain is 91.9% of the cooled state's energy. In that state the Ce–Ce pairs at 4.25 Å that are parallel in this order have a mean cosine of −0.50, and the Ce–Ce pairs at 8.51 Å that are parallel in this order have a mean cosine of −0.50.", "In a classical Monte Carlo (UppASD) the cooled state orders at 0.84 K, against 1.4 K in mean field. That state isn't the collinear order that was calculated. In one direction its order has next to no stiffness, since its layers or chains are hardly coupled or since couplings cancel, and a lone layer or chain of such spins never quite orders. So the Monte Carlo's figure is only an estimate: the temperature at which the order spreads across the finite sample that was simulated, or across one of its layers. Whether and where the real crystal orders would depend on its anisotropy and on quantum fluctuations, which are left out. The Curie–Weiss temperature is +0.11 K for these classical spins.", "The remaining notes are on the crystal's structure and ground state.", "The magnetic order is undecided, since the lowest states are too close to rank with confidence.", "Beside the open 4f shell of trivalent Ce, the gap in r²SCAN+rVV10 usually opens at the 4f levels, and one of this size was typically a third of HSE06's in our tests."]}, "run_times": {"this_property": ["r²SCAN+rVV10 single point, 6 runs (8 atoms, spin-polarised): from 88 s (100 k-points) to 3.1 min (80 k-points) on 4 vCPUs (Intel Xeon), summing to 14 min.", "r²SCAN+rVV10 single point, 8 runs (16 atoms, spin-polarised): from 95 s (40 k-points) to 4.1 min (48 k-points) on 16 vCPUs (Intel Xeon), summing to 16 min.", "UppASD, classical Heisenberg Monte Carlo temperature scan with the model's ground state (1 spin and 9 couplings per cell, supercells of some thousands of spins): 61 s on 16 vCPUs (AMD EPYC).", "Together these used 5.5 vCPU-hours."]}}